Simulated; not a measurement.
{"formula": "HfTiS4", "space_group": "P2/m", "property": "large polarons", "method": {"name": "r²SCAN+rVV10, by Fröhlich's model and Feynman's solution of it, from the band masses, the Born charges and the vibrations at Γ, with the response to a field in r²SCAN", "program": "dft", "known_error": "In our tests on six simple semiconductors and halides, the electrons' coupling lay within 20% of the value that follows from measurements in five (listed by Devreese, arXiv:cond-mat/0004497) and was half of it in CuCl (whose measured phonon we took from memory), and holes, edges of d or f bands and compounds of Pb, Bi or Po weren't tested."}, "notes": ["Spin–orbit coupling is left out. Where an edge is made of the levels of Hf, other than s levels, it can change that carrier's mass severalfold, and the other values change with the mass.", "Masses are in electron masses, at the polar phonons' energy from each band edge, and α is the Fröhlich coupling. The model leaves out short-range forces, which can trap a carrier whatever its α.", "Here k is in the reciprocal vectors of the cell that is given."], "caution": "Some of these results are doubtful; see the notes after them.", "values": {"electron_frohlich_coupling": null, "electron_polaron_binding_meV": null, "electron_polaron_mass_m_e": null, "hole_frohlich_coupling": 1.67, "hole_polaron_binding_meV": 56, "hole_polaron_mass_m_e": 1.1, "mean_longitudinal_polar_phonon_meV": 31}, "structure": {"cell": {"a": 6.107, "b": 3.527, "c": 5.803, "beta": 90.07}, "sites": [["Hf", "1a", 0, 0, 0], ["Ti", "1e", 0.5, 0.5, 0], ["S", "2m", 0.344, 0, 0.2415], ["S", "2n", 0.1769, 0.5, 0.7517]], "relaxed_in": "r²SCAN+rVV10", "starting_structure": "a calculated one from the Alexandria database"}, "ground_state": {"method": "r²SCAN+rVV10", "program": "dft", "energy_above_hull_meV_per_atom": 18, "magnetic_order": "none"}, "notes_on_the_results": {"notes": ["ε∞ is 10.83 and ε₀ is 160, and 1/ε∞ − 1/ε₀, as a mean over directions, is 0.0832. The longitudinal polar modes that screen most lie between 12 and 45 meV. One mean stands for them only roughly.", "Electrons, at the zone-boundary point k = (0, 0, 0.5): the conductivity mass is 0.66, and α uses ⟨√m⟩² = 0.80. Summed over the polar modes, α is 1.66, and with a mean phonon of 30 meV the length √(ħ/2mω) is 12.6 Å. The polaron is bound by 50.2 meV, and its mass is 0.98. With the band's anisotropy, the coupling adds to the polaron's mass, to first order, as α = 2.11 would in a round band. By direction and band, the masses run from about 0.30 to 3.0 or more, so one mass stands for them only roughly. None of these numbers for the electrons counts as a value, since in r²SCAN+rVV10 another valley at the zone-boundary point k = (0.5, 0.5, −0.5), or a flat stretch of the band, lies within 0.05 eV of their edge, and the model leaves that out.", "Holes, at a point near k = (0.17, 0.02, 0): the conductivity mass is 0.65, and α uses ⟨√m⟩² = 1.0. Summed over the polar modes, α is 1.67, and with a mean phonon of 33 meV the length √(ħ/2mω) is 10.8 Å. The polaron is bound by 55.5 meV, and its mass is 1.1. With the band's anisotropy, the coupling adds to the polaron's mass, to first order, as α = 2.71 would in a round band. By direction and band, the masses run from about 0.25 to 4.7 or more, so one mass stands for them only roughly.", "Each band within 0.12 eV of an edge is calculated out to 0.4 Å⁻¹ from it, and interpolated smoothly between the calculated directions. The conductivity mass is from the carriers' mean squared speed in those bands, by Boltzmann's weights. Their kT is set to two fifths of the phonons' energy, so that a parabolic band's current would be carried at that energy.", "For the coupling and the range of masses, a band is taken as a parabola in each direction, which understates α and the polaron's mass where it flattens further out. Where it doesn't reach the phonons' energy, the parabola is fitted where it comes nearest to that, and is rough. In the coupling, a split-off band counts by its Boltzmann factor at 300 K, or is left out if it's over 0.04 eV away and flat in some direction. A polaron's mass is the conductivity mass times the factor that Feynman's whole solution gives for the ellipsoid that best fits its band.", "With so narrow a calculated gap, ε∞ and a light band's mass can be far off, and the polarons' values with them.", "The remaining notes are on the crystal's structure and ground state.", "At its size, the gap in r²SCAN+rVV10 is typically 20 to 40% too narrow, by our tests, and can be under half the real one."]}, "run_times": {"this_property": ["r²SCAN+rVV10 finite-difference Γ-point phonons with their ground state, 2 runs (6 atoms): 55 s (288 k-points) and 4.3 min (1,176 k-points) on 16 vCPUs (Intel Xeon).", "r²SCAN DFPT permittivity and Born charges with their ground state (6 atoms, 288 k-points, 1,440-point k-mesh for the density and further k-points of its own for the field's response): 90 s on 16 vCPUs (Intel Xeon).", "r²SCAN+rVV10 single point with band energies, 8 runs (6 atoms, 180 k-points): from 9 s (bands at 9 k-points) to 13 s (bands at 25 k-points) on 4 vCPUs (Intel Xeon), summing to 88 s.", "r²SCAN+rVV10 single point with band energies (6 atoms, 180 k-points, bands at 393 k-points): 10 s on 16 vCPUs (Intel Xeon).", "r²SCAN+rVV10 single point with band energies (6 atoms, 180 k-points, bands at 393 k-points): 16 s on 4 vCPUs (Intel Xeon).", "Together these used 2.0 vCPU-hours."]}}